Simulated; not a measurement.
{"formula": "Ti3Ta", "space_group": "Pmm2", "property": "relaxed structure and formation energy", "method": {"name": "r²SCAN", "program": "dft", "known_error": "On alloys and other crystals with few anions or none in our tests, it missed measured formation enthalpies by 0.05 eV per atom and volumes by 1.5% on average. Its competing phases and elements may have used any of our builds. Put on one zero, their energies agreed within 0.13 meV per atom in nine of ten, but about one magnetic run in fifty ended in another state."}, "notes": ["A learned potential took the relaxation's first steps, and DFT finished it. No distortion of lower symmetry was looked for, except any that an order of spins or orbitals brings, so the crystal may be unstable against one.", "The values with spin–orbit coupling rest on a further run, with no atom moved and the spins started along c. All the others leave it out.", "The hull is built from a list of measured and predicted phases of these elements, in the same method. Most of those were relaxed by a learned potential and then loosely by DFT, which in a few left the potential's cell as it was.", "In our tests the cohesive energies of 22 transition metals missed by 0.4 eV per atom on average, and a compound carries its elements' errors in proportion.", "The states at the Fermi level are averaged over about 0.1 eV.", "A label such as Ti1 counts that element's sites, in the structure's order.", "The formation energy is relative to ω-Ti (lower in r²SCAN than its usual form) and bcc Ta."], "caution": "Some of these results are doubtful; see the notes after them.", "structure": {"cell": {"a": 2.793, "b": 4.736, "c": 5.314}, "sites": [["Ti", "1a", 0, 0, 0], ["Ti", "1b", 0, 0.5, 0.2749], ["Ti", "1c", 0.5, 0, 0.5073], ["Ta", "1d", 0.5, 0.5, 0.7774]], "relaxed_in": "r²SCAN", "before_relaxation": {"source": "a calculated one from the Alexandria database", "space_group": "Pmm2", "cell": {"a": 2.831, "b": 4.747, "c": 5.222}, "sites": [["Ti", "1a", 0, 0, 0], ["Ti", "1b", 0, 0.5, 0.281], ["Ti", "1c", 0.5, 0, 0.4977], ["Ta", "1d", 0.5, 0.5, 0.7775]]}}, "values": {"formation_energy_eV_per_atom": 0.078, "energy_above_hull_meV_per_atom": 80, "cohesive_energy_eV_per_atom": 5.42, "band_gap_eV": 0.0, "states_at_fermi_level_per_eV_per_atom": 1.15, "unenhanced_sommerfeld_coefficient_mJ_per_K2_per_mol_of_atoms": 2.7, "density_g_per_cm3": 7.67, "volume_Å3_per_atom": 17.57, "magnetic_order": "ferrimagnetic", "kind_of_order_is_decided_in_this_method": false, "net_moment_μB_per_formula_unit": 0.27, "formation_energy_with_spin_orbit_eV_per_atom": 0.076, "band_gap_with_spin_orbit_eV": 0.0, "states_at_fermi_level_with_spin_orbit_per_eV_per_atom": 1.15, "dimensions_of_bonding": 3, "is_polar": true, "nearest_neighbours_Å": {"Ti–Ta": 2.77, "Ti–Ti": 2.78}, "neighbours": {"Ti1": "8 Ti at 2.78 to 3.04 Å and 4 Ta at 2.99 Å [anticuboctahedron]", "Ti2": "8 Ti (2 at 2.78, 2 at 2.79 and 4 at 3.01 Å) and 4 Ta (2 at 2.99 and 2 at 3.01 Å) [anticuboctahedron]", "Ti3": "2 Ta at 2.77 Å and 10 Ti at 2.79 to 3.04 Å [anticuboctahedron]", "Ta": "10 Ti (2 at 2.77, 6 at 2.99 and 2 at 3.01 Å) and 2 Ta at 2.79 Å [anticuboctahedron]"}, "lowest_mixture_of_other_formulas": [{"formula": "Ti", "share_of_atoms": 0.75}, {"formula": "Ta", "space_group": "P-42_1m", "share_of_atoms": 0.25, "formation_energy_eV_per_atom": -0.01, "lies_below_the_elements_reference": true, "structure_is_from": "the Materials Project"}], "energy_above_that_mixture_meV_per_atom": 80}, "measured": ["Measured on Ti75Ta25 (phase not stated): band gap 0 eV (a metal, no gap)."], "notes_on_the_results": {"notes": ["Another structure of this formula, one from the Materials Project in space group Pm-3m, lies 32 meV per atom above the crystal.", "The magnetic order is undecided, since the lowest states are too close to rank with confidence. DFT often gives a metal weak moments that the real one lacks, so this one's may not be real."]}, "run_times": {"relaxation_and_ground_state": ["The learned potential PET-MAD, first guess at the structure, which DFT may not use (4 atoms): 18 s on 4 vCPUs (AMD EPYC).", "r²SCAN single point, 11 runs (4 atoms): from 5 s (600 k-points, light settings) to 34 s (600 k-points, spin-polarised, light settings) on 4 vCPUs, summing to 3.5 min.", "r²SCAN single point (8 atoms, 336 k-points, spin-polarised, light settings): 27 s on 16 vCPUs (Intel Xeon).", "r²SCAN relaxation, 2 runs (4 atoms, 540 k-points): 16 s (6 steps) and 25 s (7 steps) on 4 vCPUs (Intel Xeon).", "r²SCAN relaxation, 3 runs (4 atoms): from 17 s (2,880 k-points, 5 steps) to 96 s (2,880 k-points, spin-polarised, 7 steps) on 16 vCPUs (Intel Xeon), summing to 2.2 min.", "r²SCAN single point (4 atoms, 144 k-points, spin-polarised): 37 s on 4 vCPUs (Intel Xeon).", "r²SCAN single point with band energies (4 atoms, 2,880 k-points, bands at 490 k-points, spin-polarised): 28 s on 16 vCPUs (Intel Xeon).", "r²SCAN single point with density of states (4 atoms, 2,048 k-points, spin-polarised): 27 s on 16 vCPUs (Intel Xeon).", "r²SCAN+SOC single point with density of states (4 atoms, 2,048 k-points): 34 s on 16 vCPUs (AMD EPYC).", "Together these used 87 vCPU-minutes."]}}